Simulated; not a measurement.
{"formula": "Zr2TiO6", "space_group": "P4_2/mnm", "property": "lattice thermal conductivity", "of": {"temperature_K": 600}, "method": {"name": "the phonons' Boltzmann equation with three-phonon, four-phonon and isotope scattering, and wave-like tunnelling between branches, on forces from r²SCAN", "program": "The DFT code, phono3py 4.13 and FourPhonon 1.3, with our own scripts for the force constants", "known_error": "In our tests near 300 K, some in PBEsol, crystals that were too anharmonic for this method or had imaginary modes came out at 0.3 to 4 times the measured value."}, "notes": ["Zr and Ti are ordered here on sites with like surroundings, over which a real sample may mix them at random. The conductivity is the ordered model's. Scattering by disorder is left out, so the disordered alloy's may be several times lower, above all where it mixes unlike masses.", "An element's sites are numbered in the order in which the structure lists them.", "Wavevectors q are in the reciprocal axes of the conventional cell.", "The remaining notes are on the crystal's structure and ground state.", "The gap in r²SCAN is typically 20 to 30% too narrow, by our tests."], "caution": "Some of these results are doubtful; see the notes after them.", "structure": {"cell": {"a": 4.776, "c": 9.473}, "sites": [["Zr", "4e", 0, 0, 0.3327], ["Ti", "2a", 0, 0, 0], ["O", "4f", 0.2951, 0.2951, 0], ["O", "8j", 0.3099, 0.3099, 0.3425]], "relaxed_in": "r²SCAN", "starting_structure": "a calculated one from the Alexandria database"}, "values": {"conductivity_W_per_m_K": null}, "ground_state": {"method": "r²SCAN", "program": "dft", "energy_above_hull_meV_per_atom": 66, "magnetic_order": "none"}, "notes_on_the_results": {"notes": ["The conductivity isn't settled, since at 600 K the calculated widths of its phonons are on average 11.9% of their frequencies, and we trust this perturbation theory only up to 8%. The fitted force constants give no imaginary phonon.", "The solution itself came to 2.71 W/(m K), as a mean over directions. That and the figures below may be far off, and count as no values. In our tests, crystals that were too anharmonic mostly came out at 0.4 to 0.9 times their measured conductivities, but CuI at 4 times. The force constants were fitted to the forces in 66 randomly displaced supercells, with Born charges found by perturbation theory with r²SCAN.", "By direction, the solution came to 2.53 W/(m K) in the plane of a and b, and 3.07 along c.", "The heat capacity is 3.20 MJ/(m³ K). In displacements as large as classical thermal motion's, the cubic forces are 20% of the harmonic ones. The strongest bonds set that figure, which says little of a loosely held atom. Over all the modes, most of which carry little heat, the phonons' widths are on average 11.9% of their frequencies. Four-phonon collisions make 27% of the scattering of those that carry the heat.", "Half of the heat is carried by phonons below 115 cm⁻¹, and nine tenths below 333, in a spectrum that reaches 786. Half is carried by free paths of over 1.7 nm, in modes that hold 3.0% of the heat capacity. Half is carried by phonons that are faster than 3.7 km/s, and half by those that live longer than 0.51 ps. These medians follow whichever modes still carry the heat, so more scattering can raise them.", "By frequency, in steps of 50 cm⁻¹ from zero, the shares of the heat are 15, 30, 20, 9, 9, 5, 2, 2, 2 and 1%, with 5% above 500. By branch, counted from the lowest at each wavevector, the first 6 carry 17, 12, 14, 3, 4 and 3%, and the other 48 together 47%.", "These are the 8 modes with the largest shares of the heat on this mesh of 405 wavevectors, each with its number of equivalent wavevectors, its frequency, speed and lifetime, and their joint share: branch 3 at q = (0, 0, 1/5), ×2, 69 cm⁻¹, 9.6 km/s, 6.7 ps, 6.4%; branch 1 at q = (1/9, 0, 0), ×4, 34 cm⁻¹, 4.1 km/s, 12 ps, 4.9%; branch 3 at q = (1/9, 0, 0), ×4, 56 cm⁻¹, 7.0 km/s, 3.3 ps, 3.9%; branch 1 at q = (1/9, 0, 1/5), ×8, 44 cm⁻¹, 4.0 km/s, 5.2 ps, 3.1%; branch 2 at q = (1/9, 0, 0), ×4, 49 cm⁻¹, 6.2 km/s, 2.5 ps, 2.2%; branch 2 at q = (1/9, 0, 1/5), ×8, 56 cm⁻¹, 5.1 km/s, 2.0 ps, 2.1%; branch 8 at q = (1/9, 0, 2/5), ×8, 145 cm⁻¹, 7.8 km/s, 0.80 ps, 1.5%; branch 1 at q = (0, 0, 1/5), ×2, 30 cm⁻¹, 3.8 km/s, 8.8 ps, 1.4%. The modes nearest Γ also stand for the longer waves that the mesh misses, so their shares, and those of the lowest frequencies, depend on the mesh. The four-phonon rates are sampled at random, so the lifetime and share of a mode that is scattered mostly that way can be far off.", "It would be 26% higher without four-phonon scattering, 1% higher with one isotope of each element, and the same by relaxation times. Tunnelling between modes gives 44% of it, or 1.2 W/(m K), which is left out of the shares of the heat above. Our own correction for the longest sound waves, which phono3py's mesh samples poorly, gives 6% of the conductivity. In grains of 100 nm, whose walls scatter every phonon, it is 2.56 W/(m K), or 94% as much. Of the heat in those grains, tunnelling aside, half is carried below 126 cm⁻¹ and nine tenths below 357, and the lowest three branches carry 38%. With the bulk crystal's tunnelling, the conductivity within such a grain is 2.41 W/(m K) along a, 2.41 along b and 2.85 along c. Tunnelling isn't calculated again for the mean values without four-phonon scattering, with one isotope of each element and in grains, but is held at 1.2 W/(m K).", "By the fitted force constants, the lowest optical mode at Γ is 78 cm⁻¹, moving the atoms mostly perpendicular to c, with 95% of its kinetic energy on Zr; and the lowest mode of the waves that double the cell, at M, is 50 cm⁻¹, moving the atoms mostly perpendicular to c, with 83% of its kinetic energy on Zr and 17% on O (11% on O2).", "At 600 K its phonons are strongly damped. Heat then also shifts their frequencies, which is left out, and can change the value by a third or more.", "A separate calculation of its harmonic spectrum, by frozen waves, found no imaginary mode at its own wavevectors."]}, "run_times": {"this_property": ["Drawing of randomly displaced supercells: 2 s on 4 vCPUs (Intel Xeon).", "r²SCAN single point, 62 runs: from 9 s (54 atoms, 2×2×2 k-mesh) to 55 s (90 atoms, 2×2×2 k-mesh) on 16 vCPUs (AMD EPYC), summing to 18 min.", "r²SCAN single point, 8 runs: from 19 s to 25 s (both of those: 72 atoms, 4 k-points) on 4 vCPUs (AMD EPYC), summing to 2.9 min.", "r²SCAN DFPT permittivity and Born charges with their ground state (18 atoms, 75 k-points, further k-points of its own for the field's response): 25 s on 4 vCPUs (AMD EPYC 9R14).", "phono3py and FourPhonon, phonon Boltzmann transport with three-phonon scattering and randomly sampled four-phonon processes, after a fit of force constants to given forces (18 atoms, 405 three-phonon q-points): 2.4 min on 16 vCPUs (Intel Xeon).", "Together these used 5.5 vCPU-hours."]}}